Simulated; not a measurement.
{"formula": "VS2", "space_group": "R-3m", "property": "electric field gradients and quadrupole couplings", "method": {"name": "r²SCAN+rVV10", "program": "dft", "known_error": "In our tests on 74 crystals, none a known magnet or with a U, 83 quadrupole couplings lay typically 10% from the measured ones, but small ones can be far off, and in four salts with nearly degenerate d orbitals Fe's Mössbauer splittings were mostly 1.6 to 3 times too large."}, "notes": ["The gradients are for atoms at rest. Vzz is the tensor's principal value of largest size. A coupling is the size of eQVzz/h, for the isotope's tabulated quadrupole moment Q (Stone, IAEA, INDC(NDS)-0833, 2021).", "The gradients are those of the magnetic state, whose order, uneven filling of the orbitals or slight distortion can give a site a gradient or an asymmetry that the structure's symmetry forbids. Where it makes a site's atoms differ, the largest is given. An NQR line leaves out the hyperfine field of that order, which would split it.", "The remaining notes are on the crystal's structure and ground state.", "r²SCAN+rVV10 can give a metal moments that are too large, or that the real one lacks, and can choose the wrong order."], "caution": "Some of these results are doubtful; see the notes after them.", "values": {"sites": {"V": {"Vzz_1e21_V_per_m2": -5.3, "asymmetry": 0.0, "Vzz_axis": "along c", "isotope": "51V", "quadrupole_coupling_size_MHz": 6.66, "highest_NQR_line_MHz": 1.43}, "S": {"Vzz_1e21_V_per_m2": -4.23, "asymmetry": 0.0, "isotope": "33S", "quadrupole_coupling_size_MHz": 7.11, "highest_NQR_line_MHz": 3.55}}}, "structure": {"cell": {"a": 3.247, "c": 17.826}, "sites": [["V", "3a", 0, 0, 0], ["S", "6c", 0, 0, 0.2533]], "relaxed_in": "r²SCAN+rVV10", "starting_structure": "a calculated one from the Alexandria database"}, "ground_state": {"method": "r²SCAN+rVV10", "program": "dft", "energy_above_hull_meV_per_atom": 34, "magnetic_order": "ferromagnetic", "kind_of_order_is_decided_in_this_method": false}, "notes_on_the_results": {"notes": ["By Löwdin's projections, V's d orbitals hold 3.73 electrons, and dxy + dx²−y² − (dxz + dyz)/2 − dz² is −0.19, with z along the axis of Vzz. These counts move charge from anions to cations, so they compare only between sites with like neighbours, and to about 0.03 electron. A positive imbalance makes Vzz more positive, but uneven p orbitals, which aren't counted, often outweigh it.", "At S, a coarser mesh of k-points may change the gradient by up to a quarter, or by 0.04 × 10²¹ V/m² where it is small.", "The remaining notes are on the crystal's structure and ground state.", "Another structure of this formula, one from the Materials Project in space group P6_3/mmc, lies 20 meV per atom below the crystal.", "The magnetic order is undecided, since the lowest states are too close to rank with confidence.", "The V ions lie on a symmetry axis and, by a rough count from the net moment, may have their d level partly filled, and no run started from a Jahn–Teller distortion that alternates from ion to ion. So r²SCAN+rVV10 could have missed a gap that needs such a distortion, or an order of the orbitals or charges.", "The ground state's bands, in r²SCAN+rVV10, touch or overlap only slightly, and that functional can close a real gap."]}, "run_times": {"this_property": ["r²SCAN+rVV10 single point with electric field gradients, 2 runs (3 atoms, spin-polarised): 25 s (8,000 k-points) and 38 s (19,652 k-points) on 16 vCPUs (AMD EPYC).", "r²SCAN+rVV10 single point (3 atoms, 4,800 k-points, spin-polarised): 15 s on 16 vCPUs (AMD EPYC).", "Together these used 21 vCPU-minutes."]}}